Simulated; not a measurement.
{"formula": "AgScMo2O8", "space_group": "P-3m1", "property": "Seebeck coefficient against doping and temperature", "of": {"carriers": "holes"}, "method": {"name": "Boltzmann equation at a constant relaxation time, on HSE06's bands with spin–orbit coupling, as our own script fitted them to its levels and r²SCAN's", "program": "The DFT code and BoltzTraP2 26.3.1", "known_error": "In our only tests with gaps over 1 eV in r²SCAN, on three oxides and TiCoSb, whose gaps reach 2.2 eV, it fell short of all 14 measured coefficients, typically by a third."}, "notes": ["BoltzTraP2 interpolated the bands from 130 k-points that symmetry leaves distinct, and misses further points near the edges by about 1 meV.", "Each mass is that of one parabolic band with as many holes and the same conductivity or Seebeck coefficient.", "The values without an axis are for grains of all orientations side by side.", "While one sign of carrier conducts, the coefficient depends on how the relaxation time changes with energy, and not on its length. The second set of values has scattering in proportion to the density of states, which in doped crystals missed measurements by more, nearly always falling short, and sometimes had the wrong sign.", "Doping only moves the Fermi level in the static crystal's bands, which is crude at 10²¹ per cm³. Phonon drag and polarons are left out, and whether the crystal can be so doped or so heated isn't calculated.", "The remaining notes are on the crystal's structure and ground state.", "r²SCAN puts Cu's and Ag's filled d levels too high, so such a compound's gap is typically 0.8 to 1.5 eV too narrow, and can close."], "caution": "Some of these results are doubtful; see the notes after them.", "values": {"net_doping_per_cm3": [1e+18, 1e+19, 1e+20, 1e+21], "seebeck_coefficient_microvolt_per_K": {"300 K": [806, 608, 409, 212], "600 K": [848, 650, 451, 251], "900 K": [858, 660, 461, 260]}, "seebeck_coefficient_with_scattering_by_density_of_states_microvolt_per_K": {"300 K": [779, 580, 382, 188], "600 K": [850, 652, 453, 256], "900 K": [869, 670, 472, 272]}, "seebeck_coefficient_by_axis_microvolt_per_K": {"a": {"300 K": [801, 603, 404, 204], "600 K": [836, 637, 438, 237], "900 K": [848, 649, 451, 249]}, "c": {"300 K": [809, 610, 412, 216], "600 K": [854, 655, 457, 257], "900 K": [862, 664, 465, 264]}}, "conductivity_over_relaxation_time_1e18_per_ohm_m_s": {"300 K": [0.00097, 0.0097, 0.096, 0.86], "600 K": [0.00052, 0.0052, 0.052, 0.49], "900 K": [0.00037, 0.0037, 0.036, 0.35]}, "conductivity_over_relaxation_time_by_axis_1e18_per_ohm_m_s": {"a": {"300 K": [0.00048, 0.0048, 0.047, 0.43], "600 K": [0.00024, 0.0024, 0.024, 0.22], "900 K": [0.00016, 0.0016, 0.016, 0.15]}, "c": {"300 K": [0.0019, 0.019, 0.19, 1.7], "600 K": [0.0011, 0.011, 0.11, 1.0], "900 K": [0.00078, 0.0078, 0.078, 0.75]}}, "fermi_level_below_the_valence_band_top_eV": {"300 K": [-0.2, -0.14, -0.08, -0.02], "600 K": [-0.45, -0.33, -0.21, -0.09], "900 K": [-0.7, -0.52, -0.34, -0.16]}, "conductivity_mass_in_electron_masses": {"300 K": [29, 29, 30, 33], "600 K": [54, 54, 54, 57], "900 K": [77, 77, 77, 81]}, "seebeck_mass_in_electron_masses": {"300 K": [11, 11, 11, 11], "600 K": [7.8, 7.8, 7.8, 7.4], "900 K": [5.6, 5.6, 5.6, 5.3]}, "highest_power_factor_over_relaxation_time_1e10_W_per_m_K2_s": {"300 K": 3.9, "600 K": 3.1, "900 K": 2.4}, "doping_at_that_power_factor_per_cm3": {"300 K": 1e+21, "600 K": 1e+21, "900 K": 1e+21}, "seebeck_coefficient_at_that_power_factor_microvolt_per_K": {"300 K": 212, "600 K": 251, "900 K": 260}, "gap_of_these_bands_eV": 4.37}, "structure": {"cell": {"a": 5.808, "c": 6.399}, "sites": [["Ag", "1a", 0, 0, 0], ["Sc", "1b", 0, 0, 0.5], ["Mo", "2d", "1/3", "2/3", 0.2128], ["O", "2d", "1/3", "2/3", 0.9452], ["O", "6i", 0.1648, 0.8352, 0.3014]], "relaxed_in": "r²SCAN", "starting_structure": "a calculated one from the Alexandria database"}, "ground_state": {"method": "r²SCAN", "program": "dft", "energy_above_hull_meV_per_atom": 24, "magnetic_order": "none"}, "notes_on_the_results": {"notes": ["The holes are so heavy that they may hop rather than move in bands, which the calculation assumes.", "The bands are r²SCAN's, corrected by a fit to HSE06's own levels at 45 k-points. Near the edges the fit misses a point that is left out of it by about 1 meV, on average.", "The bands have a gap of 4.37 eV, against a gap of 3.12 eV in r²SCAN with spin–orbit coupling.", "Within 0.3 eV of their top, the valence bands have maxima at Γ (one valley) and at Γ (one valley, 0.06 eV lower).", "The highest power factor is sought among the dopings of 10¹⁷ to 10²¹ per cm³ that give the coefficient the carriers' own sign, and leave the Fermi level within 0.5 eV of the gap. At 300, 600 and 900 K it is still rising at one of those limits."]}, "run_times": {"this_property": ["r²SCAN+SOC single point with band energies, 4 runs (12 atoms, 4×4×4 k-mesh): from 6 s (bands at 6 k-points) to 32 s (bands at 122 k-points) on 16 vCPUs (AMD EPYC), summing to 58 s.", "Gaussian-process model of a hybrid's correction to the bands, 3 runs: 1 to 2 s each on 4 vCPUs (AMD EPYC), summing to 4 s.", "HSE06+SOC single point with band energies, 2 runs (12 atoms, 18 k-points, light settings): 1.8 min (bands at 17 k-points) and 2.0 min (bands at 22 k-points) on 16 vCPUs (AMD EPYC).", "BoltzTraP2, band interpolation and Boltzmann transport (12 atoms, 13 bands, 130 irreducible k-points): 5 s on 4 vCPUs (AMD EPYC).", "BoltzTraP2, band interpolation and search for valleys (12 atoms, 13 bands, 130 irreducible k-points): 3 s on 4 vCPUs (AMD EPYC).", "Together these used 77 vCPU-minutes."]}}